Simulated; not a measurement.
{"formula": "LaNb2Ge2", "space_group": "I4/mmm", "property": "electric field gradients and quadrupole couplings", "method": {"name": "r²SCAN", "program": "dft", "known_error": "In our tests on 74 crystals, 83 quadrupole couplings of various elements lay typically 10% from the measured ones, and within 25% four times in five, though small ones can be far off."}, "notes": ["The gradients are for atoms at rest. Vzz is the tensor's principal value of largest size. A coupling is the size of eQVzz/h, for the isotope's tabulated quadrupole moment Q (Stone, IAEA, INDC(NDS)-0833, 2021)."], "caution": "Some of these results are doubtful; see the notes after them.", "structure": {"cell": {"a": 4.136, "c": 12.221}, "sites": [["La", "2a", 0, 0, 0], ["Nb", "4d", 0, 0.5, 0.25], ["Ge", "4e", 0, 0, 0.3925]], "relaxed_in": "r²SCAN", "starting_structure": "a calculated one from the Alexandria database"}, "values": {"sites": {"La": {"Vzz_1e21_V_per_m2": -9.15, "asymmetry": 0.0, "isotope": "139La", "quadrupole_coupling_size_MHz": 45.6, "highest_NQR_line_MHz": 9.76}, "Nb": {"Vzz_1e21_V_per_m2": 2.88, "asymmetry": 0.0, "Vzz_axis": "along c", "isotope": "93Nb", "quadrupole_coupling_size_MHz": 22.3, "highest_NQR_line_MHz": 3.71}, "Ge": {"Vzz_1e21_V_per_m2": 8.86, "asymmetry": 0.0, "isotope": "73Ge", "quadrupole_coupling_size_MHz": 42.0, "highest_NQR_line_MHz": 7.0}}}, "ground_state": {"method": "r²SCAN", "program": "dft", "energy_above_hull_meV_per_atom": 23, "magnetic_order": "none"}, "notes_on_the_results": {"notes": ["By Löwdin's projections, Nb's d orbitals hold 4.31 electrons, and dxy + dx²−y² − (dxz + dyz)/2 − dz² is +0.13, with z along the axis of Vzz. These counts move charge from anions to cations, so they compare only between sites with like neighbours, and to about 0.03 electron. A positive imbalance makes Vzz more positive, but uneven p orbitals, which aren't counted, often outweigh it.", "At La and Ge, a coarser mesh of k-points may change the gradient by up to a quarter, or by 0.04 × 10²¹ V/m² where it is small."]}, "run_times": {"this_property": ["r²SCAN single point with electric field gradients, 2 runs (5 atoms): 19 s (1,944 k-points) and 30 s (4,000 k-points) on 4 vCPUs (AMD EPYC).", "r²SCAN single point (5 atoms, 800 k-points): 13 s on 4 vCPUs (AMD EPYC).", "Together these used 4.1 vCPU-minutes."]}}